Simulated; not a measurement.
{"formula": "ThTe3", "space_group": "P2_1/m", "property": "refractive index and optical absorption", "method": {"name": "r²SCAN+rVV10 by independent particles, moved to HSE06's gap, without excitons, local fields, phonons or spin–orbit coupling", "program": "dft", "known_error": "In our tests on 54 crystals with direct gaps over 1.2 eV, it missed the refractive index measured below the gap by 3% on average, while Abbe numbers were about a quarter too high, and absorption near the edge was often only half the measured."}, "notes": ["Local fields would lower the index and the absorption most for light polarised perpendicular to its layers. In our tests on four layered semiconductors, that index less the one within the layers was 0.2 to 0.6 too high, so a large birefringence may be half the real one, and a small one many times too small or of the wrong sign. If p, d or f levels of Te form a band edge, spin–orbit coupling mixes them, which can brighten a weak or forbidden transition, though not one that parity forbids, and can shrink the spread between polarisations.", "The onsets share the error of HSE06's gap. In our tests on 150 semiconductors to which it gave 1 to 4 eV, HSE06 missed the measured gap by 0.3 eV on average, and was up to about 1 eV too narrow in ionic ones.", "Coordinates of k are in the reciprocal axes of the conventional cell.", "The remaining notes are on the crystal's structure and ground state.", "Without spin–orbit coupling, a narrow gap in r²SCAN+rVV10 of a compound of Sb, Te, Hg or Tl can be too wide as well as too narrow.", "With spin–orbit coupling a gap in r²SCAN+rVV10 is usually too narrow, so it needn't be nearer the real one than the gap without."], "caution": "Some of these results are doubtful; see the notes after them.", "structure": {"cell": {"a": 6.216, "b": 4.414, "c": 10.506, "beta": 97.71}, "sites": [["Th", "2e", 0.2148, 0.25, 0.341], ["Te", "2e", 0.0549, 0.25, 0.8314], ["Te", "2e", 0.6137, 0.25, 0.8437], ["Te", "2e", 0.7351, 0.25, 0.4367]], "relaxed_in": "r²SCAN+rVV10", "starting_structure": "a calculated one from the Materials Project"}, "values": {"refractive_index_at_long_wavelengths": 3.16, "electronic_permittivity": 10.2, "refractive_index_at_589_nm": 3.66, "refractive_index_at_589_nm_by_polarisation": {"nearly perpendicular to the ab plane": 3.1, "along b": 3.4, "at 4° from a": 4.48}, "birefringence_at_long_wavelengths": 0.968, "birefringence_at_589_nm": 1.379, "abbe_number": null, "onset_of_direct_absorption_at_1_per_μm_eV": 1.22, "onset_above_band_gap_eV": 0.22, "onset_of_direct_absorption_at_10_per_μm_eV": 2.13, "direct_absorption_at_589_nm_per_μm": 9.8, "efficiency_of_an_ideal_solar_cell_0.5_μm_thick_by_direct_absorption_percent": 25.4}, "ground_state": {"method": "r²SCAN+rVV10", "program": "dft", "energy_above_hull_meV_per_atom": 0, "magnetic_order": "none"}, "notes_on_the_results": {"notes": ["Every transition is moved up by 0.33 eV, which makes the least direct gap 1.11 eV, as in HSE06. The band gap in HSE06 is 1.00 eV, and without phonons nothing is absorbed between the two.", "The transition across r²SCAN+rVV10's least direct gap, at the zone-boundary point k = (0.5, 0, 0), is forbidden or nearly so: its Kane energy 2|p|²/m is under 0.01 eV. The first transition at that point whose mean Kane energy is 1 eV or more lies 1.47 eV higher.", "Some polarisation reaches 1 per μm at 1.15 eV, and at 1.69 eV all of them do, a spread of 0.55 eV. The first polarisation lies at 5° from a and the last along b, 90° apart.", "Up to 8 eV, the mean ε₂, smoothed, has peaks of 15 at 3.5 eV and 10 at 5.0 eV.", "Light of 589 nm lies above the direct gap, so the index there is the real part of a complex one, which we haven't tested and which can change fast with the wavelength. The mean index rises by 0.3276 from 656 to 486 nm, for an Abbe number of 8.1, which doesn't count, since the crystal absorbs at or near those wavelengths.", "The mean indices, the absorption, its onsets and the efficiency are from n and k averaged over the three principal polarisations, whose permittivities are the eigenvalues of the complex tensor. The electronic permittivity is the mean of those eigenvalues in the static limit, and so needn't be the mean index squared. At 589 nm the three polarisations have indices of 3.11, 3.40 and 4.48, and coefficients 4πk/λ of 2.2, 2.6 and 25 per μm. The onsets that are given for single polarisations are for linear ones, which needn't be these. Where the polarisations differ much, a real film or powder can be far from their mean, depending on its grains' size and orientation.", "Sunlight (AM1.5G) offers 48.1 mA/cm² above the band gap of 1.00 eV, of which a film 500 nm thick on a mirror, with no reflection at its front, absorbs 39.0 by direct transitions. With only the radiative loss of a perfect absorber with that gap, a film's efficiency would be 25.4%.", "Spin–orbit coupling, which is left out, narrows the least direct gap by 0.20 eV, and may move the onsets by as much. The absorption at 589 nm could then be much stronger."]}, "run_times": {"this_property": ["HSE06 single point with band energies (8 atoms, 72 k-points, bands at 6 k-points): 50 s on 16 vCPUs (AMD EPYC).", "r²SCAN+rVV10 single point with independent-particle optics, 2 runs (8 atoms, 120 k-points): 32 s (1 k-point for the optics, 39 empty bands) and 20 min (73 empty bands) on 4 vCPUs (AMD EPYC).", "Together these used 95 vCPU-minutes."]}}